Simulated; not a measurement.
{"step": "SiBr3I* → SiBr2I* + Br*", "face": "HfSi(210)", "about": "Part of a network of reactions for the thermal atomic layer deposition of HfSi on itself. The slab was cut from the crystal at rev-vdW-DF2's lattice (a = 6.878, b = 3.778, c = 5.234 Å), and is 6.0 Å thick, with its lowest 42% of atoms held and Si outermost. In rev-vdW-DF2 it had the lowest surface energy of 39 endings of 9 low-index faces that aren't polar, each in its smallest cell, at chemical potentials midway between those of the film's equilibria with its two neighbouring solids. In rev-vdW-DF2's tests of this slab with Cl, CO and an adatom, a finer k-mesh than the energies' moved an energy of adsorption by up to 0.004 eV (0.2%), a wider cell (where the site was the same) by 0.009 eV (0.5%), and more held layers by 0.07 eV (4.1%), where the percentages are of those energies' mean size.", "method": "Plane-wave PAW DFT in our DFT code. rev-vdW-DF2 made the structures and vibrations, from starts that learned potentials proposed, and r²SCAN+rVV10, optB88-vdW and RPBE are single points on those structures. optB88-vdW is close kin to rev-vdW-DF2, so their agreement shows little, and RPBE has no dispersion, so it binds large fragments too weakly. A star marks what is adsorbed. Each fragment is alone in its cell on a clean face, where a film that grows is crowded and rough. Energies are electronic, with no zero-point energy unless they say so. The slab is Hf24Si24, with its lowest 20 atoms held, in a cell of 1.07 nm² by 25 Å, with a dipole correction. Its k-mesh is 2×2 shifted for structures and 3×3 for energies, which are extrapolated from a Gaussian smearing of 0.2 eV. Each energy had a search for lower electronic states. rev-vdW-DF2's also tested for a magnet, and the other methods have spin only where it found one. Wavenumbers are with the slab held still, so by the reduced mass the stretch of a bond to one of its atoms is too low, by up to about half where that atom is much the lighter. Reactants and products are each at their lowest found, and apart, from runs that aren't among those timed here. For a metal complex that any cycle doses, a whole silane, H2, O2, O3 and N2O, that is only among the forms in which it lands from the gas. Free molecules and solids were relaxed in rev-vdW-DF2 too, in cells and meshes of their own, and each method has one cutoff for them and the slab. Atoms count as bonded within 1.22 times the sum of their covalent radii plus 0.1 Å, and hollows of different stacking aren't told apart.", "search": "The learned potential PET-MAD began 18 scans and 40 guesses with the bonds half made, and refined the lowest, which it also tried at 24 other places. Another learned potential climbed from 32 copies of the lowest tops. DFT tried 1 of the lowest paths, and a lower one may exist. Moves between sites and conformers are taken to be faster than the step. One calculator jumped between all these structures, which is the likely cause of any warning on its trajectory's energy.", "known_errors": ["Against 15 barriers of small molecules on Ru, Rh, Ir and NiAl, derived from measurements (three are those of functionals that match molecular beams, one of them RPBE), the mean absolute error was 0.41 eV (46% of the mean size) in rev-vdW-DF2, 0.50 (55%) in r²SCAN+rVV10, 0.35 (39%) in optB88-vdW and 0.16 (18%) in RPBE. On average rev-vdW-DF2 put the 7 from the gas 0.56 eV (77%) too low, the 5 splittings on the surface 0.29 eV (31%) too low and the 3 recombinations 0.28 eV (22%) too high. In rev-vdW-DF2, 29 differences between them of over 0.2 eV (0.87 on average) were 58% off, and 86% had the right sign. So rev-vdW-DF2 missed our pass mark (0.2 eV and 25%, with differences under 50% off and 85% right in sign). RPBE met it. Trends between faces are barely tested. No measured case had a halogen, a precursor or a large ligand, or was on Mo or a silicide.", "A random 162 steps were searched again on PET-MAD alone, about three times as hard and from another seed. In rev-vdW-DF2 its top was over 0.1 eV lower (about 14% of a typical barrier) in 24, and that much higher in 11. Only 10 of the lower ones were converged saddles that lead to the products, and those were at most 0.5 eV lower.", "As a test of the program alone, VASP made r²SCAN+rVV10 single points on the same structures for 1099 steps of smaller fragments without spin. Its barriers differed from our DFT code's by a mean 0.004 eV (0.6% of their mean size), and by at most 0.03."], "outcome": "The top is a saddle that was converged on DFT's forces, with a negative curvature along its mode. DFT relaxations from its two sides gave the structures before and after it. Those could stop at 0.05 eV/Å, so either may be a shelf and no true minimum.", "top_above_the_reactants_eV": {"rev-vdW-DF2": 0.19, "r²SCAN+rVV10": 0.17, "optB88-vdW": 0.25, "RPBE": 0.27, "range": "0.10 eV, 45% of their mean size (0.08 eV without RPBE)"}, "top_above_the_free_molecule_eV": {"rev-vdW-DF2": -2.31, "r²SCAN+rVV10": -2.17, "optB88-vdW": -2.42, "RPBE": -0.89, "range": "1.53 eV, 79% of their mean size (0.25 eV without RPBE)", "signs": "agree"}, "rates": {"about": "By transition-state theory, at kT/h over the highest in free energy of the top and the two sides, with no tunnelling, diffusion or count of equivalent paths. Where two fragments meet, a constant is per site, and is to be multiplied by both coverages. The adsorbate's atoms vibrate harmonically on a rigid slab, with imaginary modes and those under 50 cm⁻¹ raised to that, which understates the entropy of what is loosely bound.", "°C": [200, 300, 400], "forward": {"rev-vdW-DF2_zero_point_change_to_the_top_eV": 0.01, "rev-vdW-DF2_prefactor_over_the_top_at_300_°C_per_s": "5.1e+11", "log10_rate_constant_per_s": {"rev-vdW-DF2": [9.6, 10.0, 10.2], "r²SCAN+rVV10": [9.9, 10.2, 10.4], "optB88-vdW": [9.0, 9.5, 9.8], "RPBE": [8.8, 9.3, 9.6], "range": [1.1, 0.9, 0.8], "range_without_RPBE": [0.9, 0.7, 0.6]}}, "backward": {"rev-vdW-DF2_zero_point_change_to_the_top_eV": -0.01, "rev-vdW-DF2_prefactor_over_the_top_at_300_°C_per_s": "2.0e+12", "log10_rate_constant_per_s": {"rev-vdW-DF2": [-0.5, 1.7, 3.3], "r²SCAN+rVV10": [-1.7, 0.7, 2.5], "optB88-vdW": [-0.6, 1.7, 3.3], "RPBE": [-0.8, 1.5, 3.1], "range": [1.2, 1.0, 0.8], "range_without_RPBE": [1.2, 1.0, 0.8]}}, "from_the_gas": {"about": "Of an ideal gas that is trapped at every collision, and then either leaves or takes this step, on 15 sites a nm².", "collisions_per_site_and_s_at_10_Pa": [4100.0, 3700.0, 3400.0], "log10_chance_per_collision": {"rev-vdW-DF2": [0.0, 0.0, 0.0], "r²SCAN+rVV10": [0.0, 0.0, 0.0], "optB88-vdW": [0.0, 0.0, 0.0], "RPBE": [0.0, 0.0, 0.0], "range": [0.0, 0.0, 0.0], "range_without_RPBE": [0.0, 0.0, 0.0]}}}, "in_rev-vdW-DF2": {"apart": {"SiBr3I*": "Br to 1 Hf (×2); Si to 1 Si; I to 1 Hf", "Br*": "Br to 1 Hf", "SiBr2I*": "Br to 1 Hf; Si to 1 Hf; I to 1 Hf"}, "along_the_path": {"before": {"eV_against_the_top_on_the_structures_mesh": -0.2, "parting_Br1–Si2_Å": 2.6, "bonded": "Br to 1 Hf (×2); Si to 1 Si; I to 1 Hf"}, "top": {"eV_against_the_top_on_the_structures_mesh": 0.0, "parting_Br1–Si2_Å": 3.04, "bonded": "Br to 1 Hf (×2); Si to 1 Si; I to 1 Hf"}, "after": {"eV_against_the_top_on_the_structures_mesh": -0.03, "parting_Br1–Si2_Å": 3.44, "bonded": "Br to 1 Hf (×2); Si to 1 Si; I to 1 Hf"}}, "at_the_top": {"bonds_to_the_slab_Å": {"Br1–Hf(s)": [2.58], "Si2–Si(s)": [2.61], "Br3–Hf(s)": [2.94], "I5–Hf(s)": [2.88]}, "own_bonds_Å": {"Si2–Br3": 2.47, "Si2–Br4": 2.3, "Si2–I5": 2.73}, "bader_charge_e": -1.06, "bader_charges_e": {"Br1": -0.56, "Si2": 1.07, "Br3": -0.58, "Br4": -0.59, "I5": -0.41}, "work_function_eV": {"clean": 4.4, "with_it": 5.14}, "d_band_centre_of_the_bonded_atoms_when_clean_eV": 1.4, "largest_move_of_a_slab_atom_Å": 0.21, "wavenumbers_cm-1": "11i 26 30 36 45 65 70 84 91 104 108 163 214 252 365", "structure_Å": "Br1 0.00 0.00 2.34; Si2 -3.00 0.50 2.55; Br3 -3.91 2.73 2.02; Br4 -2.68 0.77 4.81; I5 -5.31 -0.95 2.55; Hf(s) 0.03 0.03 -0.24; Si(s) -2.74 0.00 0.00; Hf(s) -4.49 2.18 -0.81; Hf(s) -5.18 -1.12 -0.32"}}, "notes": ["SiBr3I* is taken as it lands from the gas, with no full bond from its Si to the slab. A form with one may be much lower, and may be the one in which it lands on another face."], "doubts": ["Some of these results are doubtful; see the notes after them."], "notes_on_the_results": {"doubts": ["SiBr3I* has a pose 0.63 eV lower in rev-vdW-DF2 that counts as broken, though its Si–I distance is only 3.14 Å, so its energy depends on where a bond is taken to end.", "On PET-MAD the molecule broke as it landed in 40 of 112 tries, so it probably also has a faster way to split than this one."]}, "run_times": ["a search for a fragment's poses with the learned potential PET-MAD (53 atoms): 647 s on 16 vCPUs (Intel Xeon).", "a search for a step's saddles with the learned potential PET-MAD (53 atoms): 443 s on 16 vCPUs (Intel Xeon).", "rev-vdW-DF2 search for a saddle and its ends in our DFT code, with the learned potential PET-MAD choosing the steps, 2 runs (53 atoms): 225 to 536 s each on 16 vCPUs (AMD EPYC).", "rev-vdW-DF2 relaxation of a slab in our DFT code (48 atoms): 69 s on 16 vCPUs (Intel Xeon).", "rev-vdW-DF2 single point on a slab in our DFT code, with a search for lower electronic states, 3 runs (48 to 53 atoms): 46 to 675 s each on 16 vCPUs (AMD EPYC, Intel Xeon).", "r²SCAN+rVV10 single point on a slab in our DFT code, with a search for lower electronic states, 2 runs (48 to 53 atoms): 94 to 111 s each on 16 vCPUs (AMD EPYC).", "optB88-vdW single point on a slab in our DFT code, with a search for lower electronic states, 2 runs (48 to 53 atoms): 55 to 81 s each on 16 vCPUs (Intel Xeon).", "RPBE single point on a slab in our DFT code, with a search for lower electronic states, 2 runs (48 to 53 atoms): 33 to 78 s each on 16 vCPUs (AMD EPYC, Intel Xeon).", "searches for saddles and their ends with a learned potential, and not DFT (53 atoms): 31 s on one shared H100.", "rev-vdW-DF2 relaxation of a held top in our DFT code, with the learned potential PET-MAD choosing the steps (53 atoms): 65 s on 16 vCPUs (AMD EPYC).", "rev-vdW-DF2 force constants of an adsorbate by finite differences in our DFT code (53 atoms): 395 s on 16 vCPUs (Intel Xeon)."]}